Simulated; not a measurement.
{"formula": "BaCa2Si3O9", "space_group": "P-1", "property": "band gap under pressure", "method": {"name": "r²SCAN, from cells of slightly less and more volume with the shape and atoms relaxed, at 0 K", "program": "dft", "known_error": "In our tests of r²SCAN on nine mostly stiff crystals without moments, the gap's dE/d ln V was on average 1.0 eV from the measured one and its dE/dP 7 meV per GPa, though a soft crystal's error per GPa can be many times that."}, "notes": ["The remaining notes are on the crystal's structure and ground state.", "The gap in r²SCAN is typically 20 to 30% too narrow, by our tests."], "structure": {"cell": {"a": 6.693, "b": 6.759, "c": 9.622, "alpha": 88.28, "beta": 69.79, "gamma": 77.73}, "sites": [["Ba", "2i", 0.1691, 0.4515, 0.1514], ["Ca", "2i", 0.2261, 0.9379, 0.8277], ["Ca", "2i", 0.2749, 0.2208, 0.4891], ["Si", "2i", 0.2306, 0.7351, 0.4809], ["Si", "2i", 0.2917, 0.9413, 0.1951], ["Si", "2i", 0.3766, 0.4036, 0.7764], ["O", "2i", 0.0385, 0.6407, 0.5866], ["O", "2i", 0.138, 0.8618, 0.3548], ["O", "2i", 0.1534, 0.0087, 0.0892], ["O", "2i", 0.2275, 0.601, 0.8755], ["O", "2i", 0.2337, 0.2669, 0.7366], ["O", "2i", 0.337, 0.8729, 0.5557], ["O", "2i", 0.4001, 0.1134, 0.2328], ["O", "2i", 0.4252, 0.5454, 0.3722], ["O", "2i", 0.4826, 0.7298, 0.1242]], "relaxed_in": "r²SCAN", "starting_structure": "a measured one from the Crystallography Open Database"}, "values": {"gap_slope_with_pressure_meV_per_GPa": 61.6, "gap_slope_with_log_volume_eV": -5.28, "least_direct_gap_slope_with_log_volume_eV": -5.22, "hydrostatic_bulk_modulus_GPa": 85.7}, "ground_state": {"method": "r²SCAN", "program": "dft", "energy_above_hull_meV_per_atom": 0, "band_gap_eV": 5.49, "magnetic_order": "none"}, "notes_on_the_results": {"notes": ["With 2% less and more volume (steps of 0.02 in ln V), and the shape and atoms relaxed, the pressure changes by +1.81 and −1.62 GPa, which is a bulk modulus of 85.7 GPa. Each 1% of volume changes a by 0.27%, b by 0.43% and c by 0.27%, and the angles too.", "The r²SCAN gap changes by +108 meV when squeezed and by −104 meV when stretched, so dE/d ln V is −5.28 eV and dE/dP is 61.6 meV per GPa.", "The least direct gap changes by +106 meV when squeezed and by −102 meV when stretched, so its dE/d ln V is −5.22 eV and its dE/dP is 60.8 meV per GPa."]}, "run_times": {"this_property": ["r²SCAN relaxation in a fixed cell, 9 runs (30 atoms, 120 k-points): from 27 s (4 steps) to 61 s (6 steps) on 16 vCPUs, summing to 7.6 min.", "r²SCAN single point with band energies, 3 runs (30 atoms, 24 k-points, bands at 77 k-points): 18 to 21 s each on 16 vCPUs (AMD EPYC), summing to 58 s.", "Together these used 2.3 vCPU-hours."]}}